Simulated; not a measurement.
{"formula": "SrYAuTe3", "space_group": "Pnma", "property": "orbital make-up of the electronic states", "method": {"name": "r²SCAN+rVV10, with Löwdin's projections of the states", "program": "our DFT code", "known_error": "In our tests on 61 crystals, our DFT code and VASP agreed within 0.05 eV on a centre and 1 point on a share nine times in ten, but another choice of orbitals often changes a share by 10 to 60% of itself, and typically moves a centre by 0.1 eV, or by 0.3 for an early metal's d and 0.7 for a metal's p."}, "notes": ["Our DFT code projects the states on free atoms' orbitals, made orthogonal by Löwdin's method, and our own script averages over energy, so counts and shares are approximate.", "A shell's centre is the mean energy of the middle 80% of its filled states, over all its element's atoms, and its marks are the means around their 10% and 90% points. Its count includes its share of the bonds, so a formally empty shell has one too.", "Energies are from the valence-band top, and states are counted down to −12 eV, or −17 for Y 4d, Te 5s and Te 5p. A shell may have gaps between its marks, so its centre is a mean and needn't be a level. Weight in a distant band can pull a mark far out, and the centre too.", "The shares of the highest filled and the lowest empty state are means over any states that are degenerate with them. Those within 0.3 eV can differ, since a flatter band nearby can outweigh that state.", "The rest of the states lies in shells that aren't named, such as most elements' outer s, or in no orbital, as between the atoms. Most metals' empty p shells aren't projected on, so their neighbours' counts and shares take in part of that weight.", "The empty d shell of Sr is projected on for the shares, and not for the counts.", "The d shells of Sr and Y are wide enough to take in part of the neighbours' states, so their weight in the filled states can be too high.", "These states are calculated without spin–orbit coupling, which would split Au 5d and Te 5p.", "The remaining notes are on the crystal's structure and ground state.", "Without spin–orbit coupling, a narrow gap in r²SCAN+rVV10 of a compound of Sb, Te, Hg or Tl can be too wide as well as too narrow.", "With spin–orbit coupling a gap in r²SCAN+rVV10 is usually too narrow, so it needn't be nearer the real one than the gap without."], "caution": "The crystal's structure or ground state is in some doubt; see the notes after the results.", "values": {"filled_shells": {"Y 4d": {"electrons_per_atom": 1.9, "centre_eV": null, "lower_mark_eV": null, "upper_mark_eV": -1.4}, "Au 5d": {"electrons_per_atom": 9.8, "centre_eV": -4.24, "lower_mark_eV": -5.3, "upper_mark_eV": -2.1}, "Te 5s": {"electrons_per_atom": 1.8, "centre_eV": -11.17, "lower_mark_eV": -11.7, "upper_mark_eV": -9.1}, "Te 5p": {"electrons_per_atom": 4.8, "centre_eV": -2.6, "lower_mark_eV": -4.7, "upper_mark_eV": -1.1}}, "shares_within_0.3_eV_of_the_valence_band_top_percent": {"Te 5p": 71, "Au 5d": 18, "Sr 4d": 5, "Y 4d": 4, "the rest": 2}, "shares_within_0.3_eV_of_the_conduction_band_bottom_percent": {"Y 4d": 55, "Sr 4d": 19, "Te 5p": 11, "Te 5s": 1, "Au 5d": 1, "the rest": 12}, "shares_of_the_highest_filled_state_percent": {"Te 5p": 79, "Au 5d": 16, "Y 4d": 2, "Sr 4d": 2, "the rest": 1}, "shares_of_the_lowest_empty_state_percent": {"Y 4d": 53, "Sr 4d": 22, "Te 5p": 8, "Te 5s": 2, "Au 5d": 1, "the rest": 14}}, "structure": {"cell": {"a": 14.48, "b": 4.353, "c": 11.658}, "sites": [["Sr", "4c", 0.2164, 0.25, 0.0524], ["Y", "4c", 0.0106, 0.25, 0.3274], ["Au", "4c", 0.4939, 0.25, 0.5885], ["Te", "4c", 0.1107, 0.25, 0.5621], ["Te", "4c", 0.3526, 0.25, 0.7525], ["Te", "4c", 0.381, 0.25, 0.375]], "relaxed_in": "r²SCAN+rVV10", "starting_structure": "a calculated one from the Open Quantum Materials Database"}, "ground_state": {"method": "r²SCAN+rVV10", "program": "our DFT code", "energy_above_hull_meV_per_atom": 8, "magnetic_order": "none"}, "notes_on_the_results": {"notes": ["Part of Y 4d lies far down, among the s bands, which pull its lower mark down to −9.5 eV, and can pull its centre too, which comes out at −3.16 eV, so neither is given as a value.", "The remaining notes are on the crystal's structure and ground state.", "The ground state's band edges weren't searched for again with spin–orbit coupling, so its gap with that may be too wide."]}, "run_times": {"this_property": ["Our DFT code, r²SCAN+rVV10 single point with density of states, 2 runs (24 atoms, 63 k-points, 260-point k-mesh for the density of states): 1.9 to 2.3 min each on 16 vCPUs (Intel Xeon).", "Of these, the runs added for the analysis of the shells (methods run: r²SCAN+rVV10) used 31 vCPU-minutes.", "Of these, the runs added for the analysis of the band edges (methods run: r²SCAN+rVV10) used 36 vCPU-minutes.", "A calculation may also rest on runs that weren't added for it."]}}